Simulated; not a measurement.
{"formula": "LaCu3Ru4O12", "space_group": "Im-3", "property": "band gap", "method": {"name": "HSE06, without phonons or spin–orbit coupling", "program": "dft", "known_error": "In our tests HSE06 and r²SCAN disagreed on which magnets are half-metals, as on Co₂MnSi and Co₂FeSi, and we have no test of one spin's gap against measurement."}, "notes": ["HSE06 exaggerates a metal's splitting of the spins, and can make a half-metal of one that really has no such gap, or no moments.", "The calculation keeps the crystal's symmetry, so it could miss a gap that needs orbitals or charges to order, or atoms to pair.", "Spin–orbit coupling, which is left out, can open a gap in a partly filled 4d or 5d shell.", "An atomic sphere holds only a third to three quarters of a 4d or 5d ion's spin.", "The remaining notes are on the crystal's structure and ground state.", "r²SCAN binds monovalent Cu in oxides too weakly against divalent Cu and the metal, by about 0.1 eV for each Cu atom in our test against measurement. So it makes Cu₂O unstable against CuO and Cu, though the real one is stable.", "Without a U, r²SCAN can turn an insulating oxide or halide with moments into a metal.", "r²SCAN can give a metal moments that are too large, or that the real one lacks, and can choose the wrong order."], "caution": "Some of these results are doubtful; see the notes after them.", "structure": {"cell": {"a": 7.471}, "sites": [["La", "2a", 0, 0, 0], ["Cu", "6b", 0, 0.5, 0.5], ["Ru", "8c", 0.25, 0.25, 0.25], ["O", "24g", 0, 0.1727, 0.3084]], "relaxed_in": "r²SCAN", "starting_structure": "a calculated one from the Materials Project"}, "values": {"band_gap_eV": 0.0, "gap_of_one_spin_eV": 2.73, "sizes_of_the_largest_moments_within_atomic_spheres_μB": {"Ru": 1.08, "Cu": 0.68}}, "ground_state": {"method": "r²SCAN", "program": "dft", "energy_above_hull_meV_per_atom": 9, "band_gap_eV": 0.0, "magnetic_order": "ferrimagnetic"}, "notes_on_the_results": {"notes": ["It is a half-metal in HSE06: the majority spin has a gap of 2.73 eV, with the Fermi level about 0.9 eV above the gap's lower edge.", "HSE06's state is the lower of two that were found with the d or f orbitals filled differently, by 30 meV per atom.", "In r²SCAN it is a half-metal too.", "The remaining notes are on the crystal's structure and ground state.", "The ground state leaves out spin–orbit coupling, which is strong on Ru, and can change or remove the moments, and with them the order and any gap."]}, "run_times": {"this_property": ["HSE06 single point with band energies (20 atoms, 5×5×5 k-mesh, bands at 5 k-points, spin-polarised): 6.2 min on 16 vCPUs (AMD EPYC).", "HSE06 single point with band energies (20 atoms, 5×5×5 k-mesh, bands at 5 k-points, spin-polarised): 7.7 min on 32 vCPUs (AMD EPYC).", "PBEsol+U single point, 4 runs (20 atoms, 3×3×3 k-mesh, spin-polarised): 9 to 48 s each on 4 vCPUs (AMD EPYC), summing to 1.8 min.", "PBEsol+U search for the lowest filling of the orbitals (20 atoms, 3×3×3 k-mesh, spin-polarised, light settings): 4.0 min on 4 vCPUs (AMD EPYC).", "PBEsol+U single point, 2 runs (20 atoms, 3×3×3 k-mesh, spin-polarised): 52 s to 3.2 min each on 4 vCPUs (AMD EPYC).", "Together these used 6.4 vCPU-hours."]}}